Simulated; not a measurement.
{"formula": "MgRhPuO6", "space_group": "P-31c", "property": "refractive index and optical absorption", "method": {"name": "r²SCAN by independent particles, moved to HSE06's gap, without excitons, local fields, phonons or spin–orbit coupling", "program": "dft", "known_error": "We have no test on magnets, and in our tests on 54 other crystals with direct gaps over 1.2 eV, it missed the refractive index measured below the gap by 3% on average."}, "notes": ["In a magnet one shift for all transitions is crude, and those within an ion's own shell, which colour many such crystals, are missing. With Pu, spin–orbit coupling could lower the edge by anything from almost nothing to about 1.2 eV, and no value from this spectrum is corrected for that. If p, d or f levels of Pu form a band edge, spin–orbit coupling mixes them, which can brighten a weak or forbidden transition, though not one that parity forbids. r²SCAN misplaces the f levels of Pu, so the transitions from or to them are unreliable.", "Spin–orbit coupling, which is left out, splits a partly filled f shell, and may change the gap and this spectrum markedly.", "The onsets share the error of HSE06's gap. We have no test on such magnets, and in our tests on four magnetic dioxides of actinides HSE06 missed the measured gap by 0.3 eV on average.", "Coordinates of k are in the reciprocal axes of the conventional cell.", "The remaining notes are on the crystal's structure and ground state.", "A partly filled 5f shell has several states in r²SCAN, and a calculation can end in one that is up to 0.1 eV per atom above the lowest, with another gap and another ranking of the magnetic orders.", "r²SCAN puts the filled 5f levels of plutonium too high and the empty ones too low, so the real gap may be much wider than r²SCAN's, as it was by 1.5 to 2 eV in our tests of three dioxides.", "r²SCAN can choose the wrong magnetic order, or give one to a crystal that really has none."], "caution": "The crystal's structure or ground state is in some doubt; see the notes after the results.", "structure": {"cell": {"a": 5.094, "c": 9.292}, "sites": [["Mg", "2b", 0, 0, 0], ["Rh", "2c", "1/3", "2/3", 0.25], ["Pu", "2d", "2/3", "1/3", 0.25], ["O", "12i", 0.0032, 0.3398, 0.1304]], "relaxed_in": "r²SCAN", "starting_structure": "a calculated one from the Alexandria database"}, "values": {"refractive_index_at_long_wavelengths": 2.76, "electronic_permittivity": 7.62, "refractive_index_at_589_nm": 3.55, "refractive_index_at_589_nm_by_polarisation": {"across c": 3.85, "along c": 2.89}, "birefringence_at_long_wavelengths": 0.608, "birefringence_at_589_nm": 0.955, "abbe_number": null, "onset_of_direct_absorption_at_1_per_μm_eV": 1.95, "onset_above_band_gap_eV": 0.14, "onset_of_direct_absorption_at_10_per_μm_eV": 2.07, "direct_absorption_at_589_nm_per_μm": 13, "efficiency_of_an_ideal_solar_cell_0.5_μm_thick_by_direct_absorption_percent": 21.8}, "ground_state": {"method": "r²SCAN", "program": "dft", "energy_above_hull_meV_per_atom": 66, "magnetic_order": "antiferromagnetic", "kind_of_order_is_decided_in_this_method": false}, "notes_on_the_results": {"notes": ["Every transition is moved up by 0.94 eV, which makes the least direct gap 1.95 eV, as in HSE06. The band gap in HSE06 is 1.81 eV, and without phonons nothing is absorbed between the two.", "The transition across r²SCAN's least direct gap, at a point near k = (0.62, −0.23, 0.42), is weak: its Kane energy 2|p|²/m is 0.02 eV, as a mean over polarisations (0.03 across c and 0.00 along c). No transition at that point up to 3.0 eV higher has a mean Kane energy of 1 eV.", "Up to 9 eV, the mean ε₂, smoothed by 0.1 eV, has 6 peaks, of which the lowest in energy and the most prominent are 7.6 at 2.5 eV, 6.2 at 3.3 eV, 7.6 at 6.4 eV and 8.5 at 7.8 eV.", "Light of 589 nm lies above the direct gap, so the index there is the real part of a complex one, which we haven't tested and which can change fast with the wavelength. The mean index doesn't rise from 656 nm to 486, where it is 3.39 and 2.97, so it has no Abbe number.", "Sunlight (AM1.5G) offers 19.5 mA/cm² above the band gap of 1.81 eV, of which a film 500 nm thick on a mirror, with no reflection at its front, absorbs 15.8 by direct transitions. With only the radiative loss of a perfect absorber with that gap, a film's efficiency would be 21.8%.", "The remaining notes are on the crystal's structure and ground state.", "The ground state's moments on plutonium are the spins alone, without the orbital moments that spin–orbit coupling brings. The real moments on plutonium, and their order, may be quite different, or they may vanish.", "The magnetic order is undecided, since the lowest states are too close to rank with confidence."]}, "run_times": {"this_property": ["HSE06 single point with band energies, 2 runs (18 atoms, 48 k-points, bands at 6 k-points, spin-polarised): 4.2 to 6.2 min each on 16 vCPUs (Intel Xeon).", "PBEsol+U single point, 2 runs (18 atoms, 18 k-points, spin-polarised): 18 to 33 s each on 4 vCPUs (Intel Xeon).", "PBEsol+U search for the lowest filling of the orbitals (18 atoms, 18 k-points, spin-polarised, light settings): 61 s on 4 vCPUs (Intel Xeon).", "r²SCAN single point with independent-particle optics, 2 runs (18 atoms, 256 k-points, spin-polarised): 2.0 min (1 k-point for the optics, 57 empty bands) and 8.0 min (83 empty bands, k·p interpolation between the k-points) on 16 vCPUs (Intel Xeon).", "Together these used 5.5 vCPU-hours."]}}